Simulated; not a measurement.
{"formula": "GdAcV2O8", "space_group": "I-4m2", "property": "electric field gradients and quadrupole couplings", "method": {"name": "r²SCAN", "program": "dft", "known_error": "In our tests on 74 crystals, none a known magnet or with a U, 83 quadrupole couplings lay typically 10% from the measured ones, but small ones can be far off, and in four salts with nearly degenerate d orbitals Fe's Mössbauer splittings were mostly 1.6 to 3 times too large."}, "notes": ["The gradients are for atoms at rest. Vzz is the tensor's principal value of largest size. A coupling is the size of eQVzz/h, for the isotope's tabulated quadrupole moment Q (Stone, IAEA, INDC(NDS)-0833, 2021). A site's number counts its element's sites in the structure's order.", "Spin–orbit coupling is left out, which can move the gradients at and beside Gd. In our tests it moved some heavy elements' by next to nothing, and Bi's in Bi₂Se₃ by over half.", "The gradient at Gd is less sure than the known error says: in our tests on three metals, Gd's was 0.4 to 1.6 times the measured one.", "We haven't compared a gradient at Ac with measurement, so the known error doesn't cover it.", "The gradients are those of the magnetic state, whose order, uneven filling of the orbitals or slight distortion can give a site a gradient or an asymmetry that the structure's symmetry forbids. Where it makes a site's atoms differ, the largest is given. An NQR line leaves out the hyperfine field of that order, which would split it.", "The remaining notes are on the crystal's structure and ground state.", "In a wide-gap oxide of Ti, V, Nb, Ta, Mo or W, the gap in r²SCAN is typically 0 to 15% below the measured edge of absorption, by our tests.", "r²SCAN can choose the wrong magnetic order, or give one to a crystal that really has none."], "caution": "The crystal's structure or ground state is in some doubt; see the notes after the results.", "structure": {"cell": {"a": 7.44, "c": 6.522}, "sites": [["Gd", "2a", 0, 0, 0], ["Ac", "2c", 0, 0.5, 0.25], ["V", "2b", 0, 0, 0.5], ["V", "2d", 0, 0.5, 0.75], ["O", "8i", 0.172, 0, 0.6736], ["O", "8i", 0.3167, 0, 0.0902]], "relaxed_in": "r²SCAN", "starting_structure": "a guess, made by putting other elements into another crystal's structure, and relaxing or resizing it with learned potentials"}, "values": {"sites": {"Gd": {"Vzz_1e21_V_per_m2": -1.84, "asymmetry": 0.0, "isotope": "155Gd", "quadrupole_coupling_size_MHz": 56.7, "highest_NQR_line_MHz": 28.3}, "Ac": {"Vzz_1e21_V_per_m2": 6.37, "asymmetry": 0.0}, "V1": {"Vzz_1e21_V_per_m2": -6.79, "asymmetry": 0.0, "Vzz_axis": "along c", "isotope": "51V", "quadrupole_coupling_size_MHz": 8.54, "highest_NQR_line_MHz": 1.83}, "V2": {"Vzz_1e21_V_per_m2": -1.98, "asymmetry": 0.0, "Vzz_axis": "along c", "isotope": "51V", "quadrupole_coupling_size_MHz": 2.49, "highest_NQR_line_MHz": 0.533}, "O1": {"Vzz_1e21_V_per_m2": 2.2, "asymmetry": 0.26, "isotope": "17O", "quadrupole_coupling_size_MHz": 1.36, "highest_NQR_line_MHz": 0.404}, "O2": {"Vzz_1e21_V_per_m2": 2.32, "asymmetry": 0.33, "isotope": "17O", "quadrupole_coupling_size_MHz": 1.44, "highest_NQR_line_MHz": 0.422}}}, "ground_state": {"method": "r²SCAN", "program": "dft", "energy_above_hull_meV_per_atom": 29, "magnetic_order": "ferromagnetic", "kind_of_order_is_decided_in_this_method": false}, "notes_on_the_results": {"notes": ["By Löwdin's projections, V1's d orbitals hold 3.26 electrons, and dxy + dx²−y² − (dxz + dyz)/2 − dz² is −0.05, with z along the axis of Vzz; V2's d orbitals hold 3.27 electrons, and dxy + dx²−y² − (dxz + dyz)/2 − dz² is −0.02, with z along the axis of Vzz. These counts move charge from anions to cations, so they compare only between sites with like neighbours, and to about 0.03 electron. A positive imbalance makes Vzz more positive, but uneven p orbitals, which aren't counted, often outweigh it.", "The remaining notes are on the crystal's structure and ground state.", "The magnetic order is undecided, since the lowest states are too close to rank with confidence."]}, "run_times": {"this_property": ["r²SCAN single point with electric field gradients (12 atoms, 256 k-points, spin-polarised): 35 s on 4 vCPUs (AMD EPYC).", "r²SCAN single point (12 atoms, 256 k-points, spin-polarised): 40 s on 4 vCPUs (AMD EPYC).", "Together these used 5.0 vCPU-minutes."]}}